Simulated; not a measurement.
{"formula": "Cu5Au6As", "space_group": "Immm", "property": "Bader charges", "method": {"name": "r²SCAN, with Bader's analysis of the density", "program": "our DFT code", "known_error": "In our tests on over 100 crystals, our DFT code's and VASP's mean charges of an element differed by 0.01 e in the median, and by about 0.3 e at most, in perchlorates, where our DFT code's match a calculation with all the electrons."}, "notes": ["A Bader charge is not an oxidation state: in a salt it's usually smaller, and in an alloy it also counts how the atoms share the space.", "Our own script averages the atoms' charges, and gives any maximum of the density on a bond between two like atoms of a non-metal or metalloid to those atoms.", "Electrons between the atoms, as in an electride, count as an atom's unless the density has a maximum there.", "The values leave out spin–orbit coupling."], "structure": {"cell": {"a": 4.119, "b": 7.221, "c": 12.25}, "sites": [["Cu", "2a", 0, 0, 0], ["Cu", "4i", 0, 0, 0.3394], ["Cu", "4j", 0.5, 0, 0.1748], ["Au", "4h", 0, 0.2748, 0.5], ["Au", "8l", 0, 0.2361, 0.1704], ["As", "2d", 0.5, 0, 0.5]], "relaxed_in": "r²SCAN", "starting_structure": "a calculated one from the Alexandria database"}, "values": {"mean_charges_e": {"Cu": 0.38, "Au": -0.32, "As": 0.04}, "mean_basin_volumes_Å3": {"Cu": 11.1, "Au": 18.3, "As": 16.7}}, "ground_state": {"method": "r²SCAN", "program": "our DFT code", "energy_above_hull_meV_per_atom": 79, "magnetic_order": "none"}, "run_times": {"this_property": ["Our DFT code, r²SCAN single point with Bader charges (12 atoms, 480 k-points): 82 s on 4 vCPUs (Intel Xeon)."]}}